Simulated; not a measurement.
{"formula": "BaCu3Se3", "space_group": "Pm-3n", "property": "electric field gradients and quadrupole couplings", "method": {"name": "r²SCAN", "program": "dft", "known_error": "In our tests on 74 crystals, 83 quadrupole couplings of various elements lay typically 10% from the measured ones, and within 25% four times in five, though small ones can be far off."}, "notes": ["The gradients are for atoms at rest. Vzz is the tensor's principal value of largest size. A coupling is the size of eQVzz/h, for the isotope's tabulated quadrupole moment Q (Stone, IAEA, INDC(NDS)-0833, 2021)."], "caution": "Some of these results are doubtful; see the notes after them.", "values": {"sites": {"Ba": {"Vzz_1e21_V_per_m2": 0.0}, "Cu": {"Vzz_1e21_V_per_m2": -0.37, "asymmetry": 0.0, "Vzz_axis": "along ⟨100⟩", "isotope": "63Cu", "quadrupole_coupling_size_MHz": 1.95, "highest_NQR_line_MHz": 0.976}, "Se": {"Vzz_1e21_V_per_m2": 9.11, "asymmetry": 0.0}}}, "structure": {"cell": {"a": 6.778}, "sites": [["Ba", "2a", 0, 0, 0], ["Cu", "6c", 0.25, 0, 0.5], ["Se", "6d", 0.25, 0.5, 0]], "relaxed_in": "r²SCAN", "starting_structure": "a calculated one from the Alexandria database"}, "ground_state": {"method": "r²SCAN", "program": "dft", "energy_above_hull_meV_per_atom": 16, "magnetic_order": "none"}, "notes_on_the_results": {"notes": ["Among the atoms of Cu, Vzz lies along 3 different directions.", "By Löwdin's projections, Cu's d orbitals hold 9.75 electrons, and dxy + dx²−y² − (dxz + dyz)/2 − dz² is +0.07, with z along the axis of Vzz. These counts move charge from anions to cations, so they compare only between sites with like neighbours, and to about 0.03 electron. A positive imbalance makes Vzz more positive, but uneven p orbitals, which aren't counted, often outweigh it.", "At Se, a coarser mesh of k-points may change the gradient by up to a quarter, or by 0.04 × 10²¹ V/m² where it is small."]}, "run_times": {"this_property": ["r²SCAN single point with electric field gradients, 2 runs (14 atoms): 36 s (500 k-points) and 52 s (686 k-points) on 4 vCPUs (Intel Xeon).", "r²SCAN single point (14 atoms, 500 k-points): 41 s on 4 vCPUs (Intel Xeon).", "Together these used 8.6 vCPU-minutes."]}}